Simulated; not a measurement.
{"formula": "Rb2Bi2(SeO3)3F2", "space_group": "Cm", "property": "Seebeck coefficient against doping and temperature", "of": {"carriers": "holes"}, "method": {"name": "Boltzmann equation at a constant relaxation time, on HSE06's bands with spin–orbit coupling, as our own script fitted them to its levels and r²SCAN's", "program": "The DFT code and BoltzTraP2 26.3.1", "known_error": "In our only tests with gaps over 1 eV in r²SCAN, on three oxides and TiCoSb, whose gaps reach 2.2 eV, it fell short of all 14 measured coefficients, typically by a third."}, "notes": ["BoltzTraP2 interpolated the bands from 167 k-points that symmetry leaves distinct, and misses further points near the edges by about 1 meV.", "Each mass is that of one parabolic band with as many holes and the same conductivity or Seebeck coefficient.", "The values without an axis are for grains of all orientations side by side. In so low a symmetry the axes are the conductivity's principal ones, which are found anew at each doping and temperature.", "While one sign of carrier conducts, the coefficient depends on how the relaxation time changes with energy, and not on its length. The second set of values has scattering in proportion to the density of states, which in doped crystals missed measurements by more, nearly always falling short, and sometimes had the wrong sign.", "The highest power factor is sought among the dopings of 10¹⁷ to 10²¹ per cm³ that give the coefficient the carriers' own sign, and leave the Fermi level within 0.5 eV of the gap.", "Doping only moves the Fermi level in the static crystal's bands, which is crude at 10²¹ per cm³. Phonon drag and polarons are left out, and whether the crystal can be so doped or so heated isn't calculated.", "The remaining notes are on the crystal's structure and ground state.", "With spin–orbit coupling a gap in r²SCAN is usually too narrow, so it needn't be nearer the real one than the gap without."], "values": {"net_doping_per_cm3": [1e+18, 1e+19, 1e+20, 1e+21], "seebeck_coefficient_microvolt_per_K": {"300 K": [653, 455, 259, 77], "600 K": [711, 513, 314, 116], "900 K": [735, 537, 338, 135]}, "seebeck_coefficient_with_scattering_by_density_of_states_microvolt_per_K": {"300 K": [606, 408, 218, 62], "600 K": [688, 490, 293, 107], "900 K": [723, 525, 327, 130]}, "seebeck_coefficient_by_axis_microvolt_per_K": {"best conducting": {"300 K": [663, 464, 269, 88], "600 K": [724, 525, 327, 129], "900 K": [745, 547, 348, 144]}, "second": {"300 K": [635, 437, 239, 38], "600 K": [673, 474, 275, 60], "900 K": [692, 494, 294, 82]}, "third": {"300 K": [635, 437, 244, 75], "600 K": [698, 500, 302, 101], "900 K": [736, 538, 340, 146]}}, "conductivity_over_relaxation_time_1e18_per_ohm_m_s": {"300 K": [0.0097, 0.097, 0.95, 7.8], "600 K": [0.0077, 0.077, 0.76, 6.4], "900 K": [0.0063, 0.062, 0.62, 5.3]}, "conductivity_over_relaxation_time_by_axis_1e18_per_ohm_m_s": {"best conducting": {"300 K": [0.019, 0.19, 1.9, 17], "600 K": [0.017, 0.17, 1.6, 15], "900 K": [0.014, 0.14, 1.4, 13]}, "second": {"300 K": [0.0079, 0.079, 0.77, 4.9], "600 K": [0.005, 0.05, 0.48, 3.2], "900 K": [0.0033, 0.033, 0.32, 2.2]}, "third": {"300 K": [0.0022, 0.022, 0.21, 1.6], "600 K": [0.0016, 0.015, 0.15, 1.2], "900 K": [0.0012, 0.012, 0.12, 0.98]}}, "fermi_level_below_the_valence_band_top_eV": {"300 K": [-0.13, -0.07, -0.01, 0.09], "600 K": [-0.32, -0.2, -0.08, 0.07], "900 K": [-0.53, -0.35, -0.17, 0.04]}, "conductivity_mass_in_electron_masses": {"300 K": [2.9, 2.9, 3.0, 3.6], "600 K": [3.6, 3.7, 3.7, 4.4], "900 K": [4.5, 4.5, 4.6, 5.3]}, "seebeck_mass_in_electron_masses": {"300 K": [3.4, 3.4, 3.4, 2.7], "600 K": [2.7, 2.7, 2.6, 2.1], "900 K": [2.2, 2.2, 2.1, 1.8]}, "highest_power_factor_over_relaxation_time_1e10_W_per_m_K2_s": {"300 K": 7.8, "600 K": 11, "900 K": 11}, "doping_at_that_power_factor_per_cm3": {"300 K": 3e+20, "600 K": 4e+20, "900 K": 5e+20}, "seebeck_coefficient_at_that_power_factor_microvolt_per_K": {"300 K": 171, "600 K": 189, "900 K": 194}, "gap_of_these_bands_eV": 3.82}, "structure": {"cell": {"a": 13.189, "b": 5.971, "c": 7.719, "beta": 92.91}, "sites": [["Rb", "2a", 0, 0, 0], ["Rb", "2a", 0.4246, 0, 0.3419], ["Bi", "2a", 0.1151, 0, 0.5226], ["Bi", "2a", 0.7115, 0, 0.1821], ["Se", "2a", 0.3088, 0, 0.8973], ["Se", "2a", 0.6117, 0, 0.7498], ["Se", "2a", 0.8432, 0, 0.5623], ["O", "2a", 0.1878, 0, 0.8135], ["O", "2a", 0.5843, 0, 0.9635], ["O", "2a", 0.9415, 0, 0.4246], ["O", "4b", 0.0378, 0.2849, 0.6683], ["O", "4b", 0.2723, 0.2842, 0.4775], ["O", "4b", 0.3092, 0.2237, 0.0357], ["F", "4b", 0.0973, 0.2522, 0.2669]], "relaxed_in": "r²SCAN", "starting_structure": "a measured one from the Crystallography Open Database"}, "ground_state": {"method": "r²SCAN", "program": "dft", "energy_above_hull_meV_per_atom": 0, "magnetic_order": "none"}, "notes_on_the_results": {"notes": ["The bands are r²SCAN's, corrected by a fit to HSE06's own levels at 38 k-points. Near the edges the fit misses a point that is left out of it by about 4 meV, on average.", "The bands have a gap of 3.82 eV, against a gap of 3.10 eV in r²SCAN with spin–orbit coupling.", "Within 0.3 eV of their top, the valence bands have maxima at Γ (one valley).", "The remaining notes are on the crystal's structure and ground state.", "Without spin–orbit coupling, a wide gap in r²SCAN of an oxide of Bi is typically within about 10% of the measured edge of absorption."]}, "run_times": {"this_property": ["r²SCAN+SOC single point with band energies, 6 runs (18 atoms, 36 k-points): from 13 s (bands at 5 k-points) to 90 s (bands at 50 k-points) on 16 vCPUs, summing to 4.3 min.", "Gaussian-process model of a hybrid's correction to the bands, 3 runs: 1 to 2 s each on 4 vCPUs (Intel Xeon), summing to 5 s.", "HSE06+SOC single point with band energies, 3 runs (18 atoms, 18 k-points, light settings): from 2.0 min (bands at 12 k-points) to 3.1 min (bands at 9 k-points) on 32 vCPUs, summing to 7.6 min.", "BoltzTraP2, band interpolation and Boltzmann transport (18 atoms, 14 bands, 167 irreducible k-points): 5 s on 4 vCPUs (Intel Xeon).", "BoltzTraP2, band interpolation and search for valleys (18 atoms, 14 bands, 167 irreducible k-points): 4 s on 4 vCPUs (Intel Xeon).", "Together these used 5.2 vCPU-hours."]}}